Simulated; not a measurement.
{"material": "Sr in Ru at 400 K", "family": "solutes at the grain boundaries of liners, plugs and other chip metals", "design": {"metal": "Ru", "solute": "Sr", "kelvin": 400}, "subject": "A solute's segregation to high-angle grain boundaries of a metal", "method": "The DFT code: r²SCAN with PAW at 420 eV and Gaussian smearing of 0.2 eV, extrapolated to none, with spin where the host is Co, and a starting spin on solutes that may keep one. One solute lies in a crystal of 96 to 128 atoms, or at one of three high-angle boundaries in a periodic bicrystal of 80 to 112. The learned potential PET-OMat (or PET-MAD, for Ti, and for O and F in Co, Mo and W) picks up to four sites at each, and DFT relaxes them. The boundaries' widths, the harmonic vibrations and the thermal expansion come from such a potential. White and Coghlan's isotherm combines the sites. Each energy is corrected, from DFT's stress, for the strain that the cell would release if the grain could swell or the boundary widen. The boundary's stiffness is the potential's.", "check_against_measurements": {"summary": "No usable free energy of one solute was found measured in any of these metals, so the checks are on others. On fourteen pairs in Cu, Ni, Al, Pt and Nb, the change between two solutes was 0.28 eV off, against 0.46 for predicting no change, and on ten in Fe it was 0.55 against 0.35, mostly since P and S were 1.1 and 0.7 eV too strong, with nearly every large change in the right direction. The measured values were about 0.6 of ours, so the error grows with the strength. Four pairs in hcp metals were checked, which is too few for a verdict. Ca and Y in Mg (−0.37 and −0.25 eV) were near the −0.32 and −0.27 that we derived from single boundaries' profiles (Mouhib 2024, whose own value from the peak is about −0.16, and Robson 2016). Co and Cr in Zr were too strong by 1.2 and 0.5 eV, against tracer diffusion's −0.07 and 0 (Corvalán Moya 2007), and the cause is unchecked. In an as-grown Ru film, which needn't be at equilibrium, one impurity that segregates in our calculation wasn't enriched at the boundaries (Wang and co-workers). Nothing checks the deepest site or the added volume, and the clean boundaries' energies, which the reports print, failed a check against hot metals, by threefold in W and Mo.", "properties": {"free energy of segregation to the boundaries": {"bar": "unchecked", "least_change_taken_as_resolved": "0.7 eV"}}, "failed": {"a clean boundary's energy": "an error in a change of 0.60 in the logarithm, against a bar of 0.30 and 0.50 for predicting no change"}}, "limits": "Three ordered boundaries stand for a polycrystal's. The sites fill independently, so solutes neither attract nor repel one another, beyond their own images 5 to 10 Å away. Whether the solute would dissolve or precipitate isn't tested. A site is set aside if the boundary rebuilds around it and stays so without the solute. In the small cell one grain can slide about 1 Å towards a solute. Such sites are kept, and their number is rough. A solute with no preference comes out near −0.05 eV, since the sites that are counted can make several monolayers. The boundaries in Ti, hcp Co and Au include twins or other boundaries of low energy, since some that are more general rebuild in the potential. r²SCAN in the DFT code gives hcp Co a fault of −75 mJ/m², against a measured 27 (Korner 1983), and magnetises Pd, which is held nonmagnetic here. The causes are unchecked. A solute with spin starts from one state in each cell, and no lower one is sought. In test cells of non-magnetic metals, of which only Cu's had a grain boundary, other starts lowered none by more than 0.13 eV, except Co in Au (0.7 eV). At the twist boundaries of Ti and hcp Co, the k-mesh lacks some of the cell's symmetry along its long axis, which the DFT code may warn of. The effect wasn't measured.", "values": [{"property": "volume that one dissolved atom adds", "value": 11.875, "unit": "Å³"}, {"property": "free energy of segregation to the boundaries", "value": -0.928, "unit": "eV"}, {"property": "segregation energy at the deepest site that was calculated", "value": -2.445, "unit": "eV"}], "free_energy_of_segregation_eV_by_kelvin": {"400": -0.928, "500": -0.957, "600": -0.986, "700": -1.016, "800": -1.047, "900": -1.079}, "report": "Ru is hcp here, with a = 2.704 Å, c = 4.262 Å and a bulk modulus of 339 GPa.\nIn the grain, Sr (in place of one Ru, 12 neighbours at 2.77–2.81 Å and the next at 3.76) changes the volume by +11.88 Å³, or +88% of one Ru atom's. The learned potential PET-OMat relaxed that cell, and r²SCAN relaxed it further.\nThe energy to move one Sr from the grain to each site, without vibrations, so that a negative one attracts it. The learned potential PET-OMat picked and first relaxed these sites, and r²SCAN in the DFT code relaxed them further wherever its forces asked for that. A site's number names a place in that clean boundary, and is the same for every solute in this metal. Its count can take in other sites that are nearly alike.\n  Σ7(21-30) tilt, clean 1.90 J/m² at 0 K:\n    -2.44 eV, counted as 6.6 sites/nm² (in place of one Ru, 0.4 Å from site 2, 10 neighbours at 2.67–3.05 Å and the next at 3.23)\n  (11-22) twin, clean 0.77 J/m² at 0 K:\n    -0.82 eV, counted as 8.5 sites/nm² (in place of one Ru, 0.2 Å from site 3, with like sites only 2.65 Å apart, 12 neighbours at 2.74–2.89 Å and the next at 3.64)\n    -0.66 eV, counted as 16.9 sites/nm² (in place of one Ru, 0.2 Å from site 1, with like sites only 2.50 Å apart, 11 neighbours at 2.57–2.89 Å and the next at 3.50)\n  Σ7(0001) twist, clean 1.19 J/m² at 0 K:\n    -1.88 eV, counted as 4.5 sites/nm² (in place of one Ru, with the grains slid, 10 neighbours at 2.45–2.89 Å and the next at 3.40)\nTo the three boundaries together, at 400 K and a quarter of a monolayer, the free energy of segregation is -0.93 eV. It would be -0.86 without the vibrations and thermal expansion, which are the learned potential's, on the structures that it relaxed.", "cells": [{"cell": "clean grain", "k_mesh": [5, 5, 5], "energy_eV": -565507.420461315, "stress_GPa": [[-0.1759, 0.0, -0.0], [0.0, -0.1759, -0.0], [-0.0, -0.0, -0.1115]], "total_site_moment_bohr_magnetons": 0.0, "start_made_by": "the ideal lattice", "start_angstrom": {"symbols": ["Ru", "Ru", "Ru", "Ru", "Ru", "Ru", "Ru", "Ru", "Ru", "Ru", "Ru", "Ru", "Ru", "Ru", "Ru", "Ru", "Ru", "Ru", "Ru", "Ru", "Ru", "Ru", "Ru", "Ru", "Ru", "Ru", "Ru", "Ru", "Ru", "Ru", "Ru", "Ru", "Ru", "Ru", "Ru", "Ru", "Ru", "Ru", "Ru", "Ru", "Ru", "Ru", "Ru", "Ru", "Ru", "Ru", "Ru", "Ru", "Ru", "Ru", "Ru", "Ru", "Ru", "Ru", "Ru", "Ru", "Ru", "Ru", "Ru", "Ru", "Ru", "Ru", "Ru", "Ru", "Ru", "Ru", "Ru", "Ru", "Ru", "Ru", "Ru", "Ru", "Ru", "Ru", "Ru", "Ru", "Ru", "Ru", "Ru", "Ru", "Ru", "Ru", "Ru", "Ru", "Ru", "Ru", "Ru", "Ru", "Ru", "Ru", "Ru", "Ru", "Ru", "Ru", "Ru", "Ru"], "cell": [[10.8148, 0.0, 0.0], [-5.4074, 9.365892, 0.0], [0.0, 0.0, 12.7848]], "positions": [[0.0, 0.0, 0.0], [0.0, 1.560982, 2.1308], [0.0, 0.0, 4.2616], [0.0, 1.560982, 6.3924], [0.0, 0.0, 8.5232], [0.0, 1.560982, 10.654], [-1.35185, 2.341473, 0.0], [-1.35185, 3.902455, 2.1308], [-1.35185, 2.341473, 4.2616], [-1.35185, 3.902455, 6.3924], [-1.35185, 2.341473, 8.5232], [-1.35185, 3.902455, 10.654], [-2.7037, 4.682946, 0.0], [-2.7037, 6.243928, 2.1308], [-2.7037, 4.682946, 4.2616], [-2.7037, 6.243928, 6.3924], [-2.7037, 4.682946, 8.5232], [-2.7037, 6.243928, 10.654], [-4.05555, 7.024419, 0.0], [-4.05555, 8.585401, 2.1308], [-4.05555, 7.024419, 4.2616], [-4.05555, 8.585401, 6.3924], [-4.05555, 7.024419, 8.5232], [-4.05555, 8.585401, 10.654], [2.7037, 0.0, 0.0], [2.7037, 1.560982, 2.1308], [2.7037, 0.0, 4.2616], [2.7037, 1.560982, 6.3924], [2.7037, 0.0, 8.5232], [2.7037, 1.560982, 10.654], [1.35185, 2.341473, 0.0], [1.35185, 3.902455, 2.1308], [1.35185, 2.341473, 4.2616], [1.35185, 3.902455, 6.3924], [1.35185, 2.341473, 8.5232], [1.35185, 3.902455, 10.654], [0.0, 4.682946, 0.0], [0.0, 6.243928, 2.1308], [0.0, 4.682946, 4.2616], [0.0, 6.243928, 6.3924], [0.0, 4.682946, 8.5232], [0.0, 6.243928, 10.654], [-1.35185, 7.024419, 0.0], [-1.35185, 8.585401, 2.1308], [-1.35185, 7.024419, 4.2616], [-1.35185, 8.585401, 6.3924], [-1.35185, 7.024419, 8.5232], [-1.35185, 8.585401, 10.654], [5.4074, 0.0, 0.0], [5.4074, 1.560982, 2.1308], [5.4074, 0.0, 4.2616], [5.4074, 1.560982, 6.3924], [5.4074, 0.0, 8.5232], [5.4074, 1.560982, 10.654], [4.05555, 2.341473, 0.0], [4.05555, 3.902455, 2.1308], [4.05555, 2.341473, 4.2616], [4.05555, 3.902455, 6.3924], [4.05555, 2.341473, 8.5232], [4.05555, 3.902455, 10.654], [2.7037, 4.682946, 0.0], [2.7037, 6.243928, 2.1308], [2.7037, 4.682946, 4.2616], [2.7037, 6.243928, 6.3924], [2.7037, 4.682946, 8.5232], [2.7037, 6.243928, 10.654], [1.35185, 7.024419, 0.0], [1.35185, 8.585401, 2.1308], [1.35185, 7.024419, 4.2616], [1.35185, 8.585401, 6.3924], [1.35185, 7.024419, 8.5232], [1.35185, 8.585401, 10.654], [8.1111, 0.0, 0.0], [8.1111, 1.560982, 2.1308], [8.1111, 0.0, 4.2616], [8.1111, 1.560982, 6.3924], [8.1111, 0.0, 8.5232], [8.1111, 1.560982, 10.654], [6.75925, 2.341473, 0.0], [6.75925, 3.902455, 2.1308], [6.75925, 2.341473, 4.2616], [6.75925, 3.902455, 6.3924], [6.75925, 2.341473, 8.5232], [6.75925, 3.902455, 10.654], [5.4074, 4.682946, 0.0], [5.4074, 6.243928, 2.1308], [5.4074, 4.682946, 4.2616], [5.4074, 6.243928, 6.3924], [5.4074, 4.682946, 8.5232], [5.4074, 6.243928, 10.654], [4.05555, 7.024419, 0.0], [4.05555, 8.585401, 2.1308], [4.05555, 7.024419, 4.2616], [4.05555, 8.585401, 6.3924], [4.05555, 7.024419, 8.5232], [4.05555, 8.585401, 10.654]]}, "relaxed_by_dft_angstrom": {"symbols": ["Ru", "Ru", "Ru", "Ru", "Ru", "Ru", "Ru", "Ru", "Ru", "Ru", "Ru", "Ru", "Ru", "Ru", "Ru", "Ru", "Ru", "Ru", "Ru", "Ru", "Ru", "Ru", "Ru", "Ru", "Ru", "Ru", "Ru", "Ru", "Ru", "Ru", "Ru", "Ru", "Ru", "Ru", "Ru", "Ru", "Ru", "Ru", "Ru", "Ru", "Ru", "Ru", "Ru", "Ru", "Ru", "Ru", "Ru", "Ru", "Ru", "Ru", "Ru", "Ru", "Ru", "Ru", "Ru", "Ru", "Ru", "Ru", "Ru", "Ru", "Ru", "Ru", "Ru", "Ru", "Ru", "Ru", "Ru", "Ru", "Ru", "Ru", "Ru", "Ru", "Ru", "Ru", "Ru", "Ru", "Ru", "Ru", "Ru", "Ru", "Ru", "Ru", "Ru", "Ru", "Ru", "Ru", "Ru", "Ru", "Ru", "Ru", "Ru", "Ru", "Ru", "Ru", "Ru", "Ru"], "cell": [[10.8148, 0.0, 0.0], [-5.4074, 9.365892, 0.0], [0.0, 0.0, 12.7848]], "positions": [[-0.0, -0.0, -0.0], [0.0, 1.560982, 2.1308], [-0.0, -0.0, 4.2616], [0.0, 1.560982, 6.3924], [-0.0, -0.0, 8.5232], [0.0, 1.560982, 10.654], [-1.35185, 2.341473, -0.0], [-1.35185, 3.902455, 2.1308], [-1.35185, 2.341473, 4.2616], [-1.35185, 3.902455, 6.3924], [-1.35185, 2.341473, 8.5232], [-1.35185, 3.902455, 10.654], [-2.7037, 4.682946, -0.0], [-2.7037, 6.243928, 2.1308], [-2.7037, 4.682946, 4.2616], [-2.7037, 6.243928, 6.3924], [-2.7037, 4.682946, 8.5232], [-2.7037, 6.243928, 10.654], [-4.05555, 7.024419, -0.0], [-4.05555, 8.585401, 2.1308], [-4.05555, 7.024419, 4.2616], [-4.05555, 8.585401, 6.3924], [-4.05555, 7.024419, 8.5232], [-4.05555, 8.585401, 10.654], [2.7037, -0.0, -0.0], [2.7037, 1.560982, 2.1308], [2.7037, -0.0, 4.2616], [2.7037, 1.560982, 6.3924], [2.7037, -0.0, 8.5232], [2.7037, 1.560982, 10.654], [1.35185, 2.341473, -0.0], [1.35185, 3.902455, 2.1308], [1.35185, 2.341473, 4.2616], [1.35185, 3.902455, 6.3924], [1.35185, 2.341473, 8.5232], [1.35185, 3.902455, 10.654], [-0.0, 4.682946, -0.0], [0.0, 6.243928, 2.1308], [-0.0, 4.682946, 4.2616], [0.0, 6.243928, 6.3924], [-0.0, 4.682946, 8.5232], [0.0, 6.243928, 10.654], [-1.35185, 7.024419, -0.0], [-1.35185, 8.585401, 2.1308], [-1.35185, 7.024419, 4.2616], [-1.35185, 8.585401, 6.3924], [-1.35185, 7.024419, 8.5232], [-1.35185, 8.585401, 10.654], [5.4074, -0.0, -0.0], [5.4074, 1.560982, 2.1308], [5.4074, -0.0, 4.2616], [5.4074, 1.560982, 6.3924], [5.4074, -0.0, 8.5232], [5.4074, 1.560982, 10.654], [4.05555, 2.341473, -0.0], [4.05555, 3.902455, 2.1308], [4.05555, 2.341473, 4.2616], [4.05555, 3.902455, 6.3924], [4.05555, 2.341473, 8.5232], [4.05555, 3.902455, 10.654], [2.7037, 4.682946, -0.0], [2.7037, 6.243928, 2.1308], [2.7037, 4.682946, 4.2616], [2.7037, 6.243928, 6.3924], [2.7037, 4.682946, 8.5232], [2.7037, 6.243928, 10.654], [1.35185, 7.024419, -0.0], [1.35185, 8.585401, 2.1308], [1.35185, 7.024419, 4.2616], [1.35185, 8.585401, 6.3924], [1.35185, 7.024419, 8.5232], [1.35185, 8.585401, 10.654], [8.1111, -0.0, -0.0], [8.1111, 1.560982, 2.1308], [8.1111, -0.0, 4.2616], [8.1111, 1.560982, 6.3924], [8.1111, -0.0, 8.5232], [8.1111, 1.560982, 10.654], [6.75925, 2.341473, -0.0], [6.75925, 3.902455, 2.1308], [6.75925, 2.341473, 4.2616], [6.75925, 3.902455, 6.3924], [6.75925, 2.341473, 8.5232], [6.75925, 3.902455, 10.654], [5.4074, 4.682946, -0.0], [5.4074, 6.243928, 2.1308], [5.4074, 4.682946, 4.2616], [5.4074, 6.243928, 6.3924], [5.4074, 4.682946, 8.5232], [5.4074, 6.243928, 10.654], [4.05555, 7.024419, -0.0], [4.05555, 8.585401, 2.1308], [4.05555, 7.024419, 4.2616], [4.05555, 8.585401, 6.3924], [4.05555, 7.024419, 8.5232], [4.05555, 8.585401, 10.654]]}}, {"cell": "grain with one Sr", "site": "in place of one Ru, 12 neighbours at 2.77–2.81 Å and the next at 3.76", "energy_from_the_grain_eV": 0.0, "k_mesh": [5, 5, 5], "energy_eV": -563167.0670735964, "stress_GPa": [[-2.9448, -0.0, -0.0], [-0.0, -2.9448, -0.0], [-0.0, -0.0, -3.8971]], "total_site_moment_bohr_magnetons": 0.0, "start_made_by": "relaxation in the learned potential PET-OMat", "start_angstrom": {"symbols": ["Sr", "Ru", "Ru", "Ru", "Ru", "Ru", "Ru", "Ru", "Ru", "Ru", "Ru", "Ru", "Ru", "Ru", "Ru", "Ru", "Ru", "Ru", "Ru", "Ru", "Ru", "Ru", "Ru", "Ru", "Ru", "Ru", "Ru", "Ru", "Ru", "Ru", "Ru", "Ru", "Ru", "Ru", "Ru", "Ru", "Ru", "Ru", "Ru", "Ru", "Ru", "Ru", "Ru", "Ru", "Ru", "Ru", "Ru", "Ru", "Ru", "Ru", "Ru", "Ru", "Ru", "Ru", "Ru", "Ru", "Ru", "Ru", "Ru", "Ru", "Ru", "Ru", "Ru", "Ru", "Ru", "Ru", "Ru", "Ru", "Ru", "Ru", "Ru", "Ru", "Ru", "Ru", "Ru", "Ru", "Ru", "Ru", "Ru", "Ru", "Ru", "Ru", "Ru", "Ru", "Ru", "Ru", "Ru", "Ru", "Ru", "Ru", "Ru", "Ru", "Ru", "Ru", "Ru", "Ru"], "cell": [[10.8148, 0.0, 0.0], [-5.4074, 9.365892, 0.0], [0.0, 0.0, 12.7848]], "positions": [[0.000944, 0.003897, 0.004883], [0.000944, 1.631887, 2.245328], [0.000944, 0.003897, 4.26617], [0.000944, 1.56289, 6.397283], [0.000944, 0.003897, 8.528397], [0.000944, 1.631887, 10.549238], [-1.406452, 2.4372, 0.004883], [-1.35454, 3.914012, 2.157526], [-1.366468, 2.354583, 4.292463], [-1.351158, 3.913758, 6.397283], [-1.366468, 2.354583, 8.502103], [-1.35454, 3.914012, 10.637041], [-2.688926, 4.694827, 0.004883], [-2.697939, 6.240848, 2.157526], [-2.705989, 4.684976, 4.274191], [-2.696468, 6.243903, 6.397283], [-2.705989, 4.684976, 8.520375], [-2.697939, 6.240848, 10.637041], [-4.002851, 6.934297, 0.004883], [-3.996575, 8.555794, 2.245328], [-4.054408, 7.010232, 4.292463], [-4.056328, 8.590292, 6.397283], [-4.054408, 7.010232, 8.502103], [-3.996575, 8.555794, 10.549238], [2.811944, 0.006085, 0.004883], [2.690812, 1.556893, 2.129638], [2.720404, 0.012767, 4.292463], [2.708821, 1.56729, 6.397283], [2.720404, 0.012767, 8.502103], [2.690812, 1.556893, 10.664929], [1.40834, 2.4372, 0.004883], [1.356428, 3.914012, 2.157526], [1.368356, 2.354583, 4.292463], [1.353046, 3.913758, 6.397283], [1.368356, 2.354583, 8.502103], [1.356428, 3.914012, 10.637041], [0.000944, 4.677896, 0.004883], [0.000944, 6.247825, 2.137266], [0.000944, 4.692884, 4.270872], [0.000944, 6.247825, 6.397283], [0.000944, 4.692884, 8.523694], [0.000944, 6.247825, 10.6573], [-1.358654, 7.032789, 0.004883], [-1.342455, 8.588614, 2.157526], [-1.345674, 7.025295, 4.270872], [-1.344366, 8.585813, 6.397283], [-1.345674, 7.025295, 8.523694], [-1.342455, 8.588614, 10.637041], [5.408344, -0.012072, 0.004883], [5.408344, 1.565226, 2.140142], [5.408344, 0.00763, 4.274191], [5.408344, 1.570527, 6.397283], [5.408344, 0.00763, 8.520375], [5.408344, 1.565226, 10.654425], [4.056435, 2.345336, 0.004883], [4.056795, 3.906178, 2.140142], [4.054812, 2.344398, 4.264696], [4.061385, 3.903528, 6.397283], [4.054812, 2.344398, 8.52987], [4.056795, 3.906178, 10.654425], [2.690814, 4.694827, 0.004883], [2.699827, 6.240848, 2.157526], [2.707877, 4.684976, 4.274191], [2.698356, 6.243903, 6.397283], [2.707877, 4.684976, 8.520375], [2.699827, 6.240848, 10.637041], [1.360542, 7.032789, 0.004883], [1.344343, 8.588614, 2.157526], [1.347562, 7.025295, 4.270872], [1.346254, 8.585813, 6.397283], [1.347562, 7.025295, 8.523694], [1.344343, 8.588614, 10.637041], [8.004744, 0.006085, 0.004883], [8.125876, 1.556893, 2.129638], [8.096284, 0.012767, 4.292463], [8.107868, 1.56729, 6.397283], [8.096284, 0.012767, 8.502103], [8.125876, 1.556893, 10.664929], [6.760253, 2.345336, 0.004883], [6.759893, 3.906178, 2.140142], [6.761877, 2.344398, 4.264696], [6.755303, 3.903528, 6.397283], [6.761877, 2.344398, 8.52987], [6.759893, 3.906178, 10.654425], [5.408344, 4.686911, 0.004883], [5.408344, 6.263797, 2.129638], [5.408344, 4.688785, 4.264696], [5.408344, 6.243002, 6.397283], [5.408344, 4.688785, 8.52987], [5.408344, 6.263797, 10.664929], [4.004739, 6.934297, 0.004883], [3.998463, 8.555794, 2.245328], [4.056296, 7.010232, 4.292463], [4.058216, 8.590292, 6.397283], [4.056296, 7.010232, 8.502103], [3.998463, 8.555794, 10.549238]]}, "relaxed_by_dft_angstrom": {"symbols": ["Sr", "Ru", "Ru", "Ru", "Ru", "Ru", "Ru", "Ru", "Ru", "Ru", "Ru", "Ru", "Ru", "Ru", "Ru", "Ru", "Ru", "Ru", "Ru", "Ru", "Ru", "Ru", "Ru", "Ru", "Ru", "Ru", "Ru", "Ru", "Ru", "Ru", "Ru", "Ru", "Ru", "Ru", "Ru", "Ru", "Ru", "Ru", "Ru", "Ru", "Ru", "Ru", "Ru", "Ru", "Ru", "Ru", "Ru", "Ru", "Ru", "Ru", "Ru", "Ru", "Ru", "Ru", "Ru", "Ru", "Ru", "Ru", "Ru", "Ru", "Ru", "Ru", "Ru", "Ru", "Ru", "Ru", "Ru", "Ru", "Ru", "Ru", "Ru", "Ru", "Ru", "Ru", "Ru", "Ru", "Ru", "Ru", "Ru", "Ru", "Ru", "Ru", "Ru", "Ru", "Ru", "Ru", "Ru", "Ru", "Ru", "Ru", "Ru", "Ru", "Ru", "Ru", "Ru", "Ru"], "cell": [[10.8148, 0.0, 0.0], [-5.4074, 9.365892, 0.0], [0.0, 0.0, 12.7848]], "positions": [[0.000944, 0.003897, 0.004883], [0.000944, 1.630989, 2.246078], [0.000944, 0.003897, 4.272951], [0.000944, 1.568864, 6.397283], [0.000944, 0.003897, 8.521615], [0.000944, 1.630989, 10.548488], [-1.40566, 2.440309, 0.004883], [-1.354057, 3.910565, 2.157691], [-1.369362, 2.354028, 4.289874], [-1.351161, 3.915223, 6.397283], [-1.369362, 2.354028, 8.504692], [-1.354057, 3.910565, 10.636875], [-2.688421, 4.695119, 0.004883], [-2.700682, 6.242989, 2.157691], [-2.706816, 4.684498, 4.273728], [-2.695201, 6.243168, 6.397283], [-2.706816, 4.684498, 8.520839], [-2.700682, 6.242989, 10.636875], [-3.999763, 6.933427, 0.004883], [-3.997353, 8.556243, 2.246078], [-4.056336, 7.008004, 4.289874], [-4.051154, 8.587305, 6.397283], [-4.056336, 7.008004, 8.504692], [-3.997353, 8.556243, 10.548488], [2.814241, 0.003846, 0.004883], [2.686789, 1.55457, 2.131323], [2.72137, 0.015551, 4.289874], [2.709253, 1.56754, 6.397283], [2.72137, 0.015551, 8.504692], [2.686789, 1.55457, 10.663244], [1.407548, 2.440309, 0.004883], [1.355945, 3.910565, 2.157691], [1.37125, 2.354028, 4.289874], [1.353049, 3.915223, 6.397283], [1.37125, 2.354028, 8.504692], [1.355945, 3.910565, 10.636875], [0.000944, 4.674781, 0.004883], [0.000944, 6.247825, 2.1398], [0.000944, 4.690687, 4.267214], [0.000944, 6.247825, 6.397283], [0.000944, 4.690687, 8.527352], [0.000944, 6.247825, 10.654766], [-1.361352, 7.034347, 0.004883], [-1.345681, 8.589919, 2.157691], [-1.347577, 7.026394, 4.267214], [-1.343095, 8.585083, 6.397283], [-1.347577, 7.026394, 8.527352], [-1.345681, 8.589919, 10.636875], [5.408344, -0.012656, 0.004883], [5.408344, 1.56534, 2.13855], [5.408344, 0.008585, 4.273728], [5.408344, 1.568369, 6.397283], [5.408344, 0.008585, 8.520839], [5.408344, 1.56534, 10.656017], [4.050439, 2.341874, 0.004883], [4.056894, 3.906121, 2.13855], [4.055364, 2.344718, 4.264196], [4.059517, 3.904607, 6.397283], [4.055364, 2.344718, 8.53037], [4.056894, 3.906121, 10.656017], [2.690309, 4.695119, 0.004883], [2.70257, 6.242989, 2.157691], [2.708704, 4.684498, 4.273728], [2.697089, 6.243168, 6.397283], [2.708704, 4.684498, 8.520839], [2.70257, 6.242989, 10.636875], [1.36324, 7.034347, 0.004883], [1.34757, 8.589919, 2.157691], [1.349465, 7.026394, 4.267214], [1.344983, 8.585083, 6.397283], [1.349465, 7.026394, 8.527352], [1.34757, 8.589919, 10.636875], [8.002447, 0.003846, 0.004883], [8.129899, 1.55457, 2.131323], [8.095318, 0.015551, 4.289874], [8.107435, 1.56754, 6.397283], [8.095318, 0.015551, 8.504692], [8.129899, 1.55457, 10.663244], [6.766249, 2.341874, 0.004883], [6.759795, 3.906121, 2.13855], [6.761324, 2.344718, 4.264196], [6.757171, 3.904607, 6.397283], [6.761324, 2.344718, 8.53037], [6.759795, 3.906121, 10.656017], [5.408344, 4.693835, 0.004883], [5.408344, 6.268442, 2.131323], [5.408344, 4.688147, 4.264196], [5.408344, 6.242502, 6.397283], [5.408344, 4.688147, 8.53037], [5.408344, 6.268442, 10.663244], [4.001651, 6.933427, 0.004883], [3.999241, 8.556243, 2.246078], [4.058224, 7.008004, 4.289874], [4.053042, 8.587305, 6.397283], [4.058224, 7.008004, 8.504692], [3.999241, 8.556243, 10.548488]]}}, {"cell": "clean Σ7(21-30) tilt boundary", "k_mesh": [4, 5, 2], "energy_eV": -518367.3519199305, "stress_GPa": [[-1.9468, 0.0, -0.1943], [0.0, -1.3993, 0.0], [-0.1943, 0.0, 0.2941]], "total_site_moment_bohr_magnetons": 0.0, "start_made_by": "relaxation in the learned potential PET-OMat", "start_angstrom": {"symbols": ["Ru", "Ru", "Ru", "Ru", "Ru", "Ru", "Ru", "Ru", "Ru", "Ru", "Ru", "Ru", "Ru", "Ru", "Ru", "Ru", "Ru", "Ru", "Ru", "Ru", "Ru", "Ru", "Ru", "Ru", "Ru", "Ru", "Ru", "Ru", "Ru", "Ru", "Ru", "Ru", "Ru", "Ru", "Ru", "Ru", "Ru", "Ru", "Ru", "Ru", "Ru", "Ru", "Ru", "Ru", "Ru", "Ru", "Ru", "Ru", "Ru", "Ru", "Ru", "Ru", "Ru", "Ru", "Ru", "Ru", "Ru", "Ru", "Ru", "Ru", "Ru", "Ru", "Ru", "Ru", "Ru", "Ru", "Ru", "Ru", "Ru", "Ru", "Ru", "Ru", "Ru", "Ru", "Ru", "Ru", "Ru", "Ru", "Ru", "Ru", "Ru", "Ru", "Ru", "Ru", "Ru", "Ru", "Ru", "Ru"], "cell": [[8.5232, 0.0, 0.0], [0.0, 7.153318, 0.0], [1.70464, 0.0, 19.963102]], "positions": [[2.776011, 2.467743, 15.39918], [4.81435, 0.773659, 15.719902], [2.808859, 4.809463, 16.422258], [4.910156, 3.308868, 16.615351], [2.728512, 0.270566, 17.133561], [4.891483, 5.930057, 17.470215], [2.756211, 2.788362, 18.078582], [4.881137, 1.284975, 18.338855], [2.767071, 5.379304, 18.95498], [4.892705, 3.832356, 19.229319], [2.755168, 0.773532, 19.828741], [3.191268, 6.391709, 0.158224], [1.053731, 3.332886, 0.757645], [3.179365, 1.785938, 1.031984], [1.065299, 5.880266, 1.648109], [3.190225, 4.376879, 1.908382], [1.054953, 1.235184, 2.516749], [3.217925, 6.894676, 2.853404], [1.03628, 3.856374, 3.371614], [3.137577, 2.355778, 3.564706], [1.132086, 6.391582, 4.267062], [3.170425, 4.697498, 4.587784], [1.891945, 6.044402, 14.569336], [4.115206, 4.350318, 14.248614], [1.859097, 1.232805, 13.546257], [4.0194, 6.885527, 13.353165], [1.939445, 3.847225, 12.834955], [4.038073, 2.353398, 12.4983], [1.911745, 6.365021, 11.889934], [4.048419, 4.861634, 11.62966], [1.900885, 1.802645, 11.013536], [4.036851, 0.255697, 10.739197], [1.912788, 4.350191, 10.139775], [4.033648, 2.81505, 9.847189], [1.909585, 6.909545, 9.247768], [4.045551, 5.362597, 8.973429], [1.898017, 2.303607, 8.357304], [4.034691, 0.800221, 8.097031], [1.908363, 4.811843, 7.488664], [4.006992, 3.318017, 7.15201], [1.927036, 0.279715, 6.6338], [4.087339, 5.932437, 6.440707], [1.83123, 2.814923, 5.738351], [4.054491, 1.120839, 5.417629], [7.037611, 2.467743, 15.39918], [9.07595, 0.773659, 15.719902], [7.070459, 4.809463, 16.422258], [9.171756, 3.308868, 16.615351], [6.990112, 0.270566, 17.133561], [9.153083, 5.930057, 17.470215], [7.017811, 2.788362, 18.078582], [9.142737, 1.284975, 18.338855], [7.028671, 5.379304, 18.95498], [9.154305, 3.832356, 19.229319], [7.016768, 0.773532, 19.828741], [7.452868, 6.391709, 0.158224], [5.315331, 3.332886, 0.757645], [7.440965, 1.785938, 1.031984], [5.326899, 5.880266, 1.648109], [7.451825, 4.376879, 1.908382], [5.316553, 1.235184, 2.516749], [7.479525, 6.894676, 2.853404], [5.29788, 3.856374, 3.371614], [7.399177, 2.355778, 3.564706], [5.393686, 6.391582, 4.267062], [7.432025, 4.697498, 4.587784], [6.153545, 6.044402, 14.569336], [8.376806, 4.350318, 14.248614], [6.120697, 1.232805, 13.546257], [8.281, 6.885527, 13.353165], [6.201045, 3.847225, 12.834955], [8.299673, 2.353398, 12.4983], [6.173345, 6.365021, 11.889934], [8.310019, 4.861634, 11.62966], [6.162485, 1.802645, 11.013536], [8.298451, 0.255697, 10.739197], [6.174388, 4.350191, 10.139775], [8.295248, 2.81505, 9.847189], [6.171185, 6.909545, 9.247768], [8.307151, 5.362597, 8.973429], [6.159617, 2.303607, 8.357304], [8.296291, 0.800221, 8.097031], [6.169963, 4.811843, 7.488664], [8.268592, 3.318017, 7.15201], [6.188636, 0.279715, 6.6338], [8.348939, 5.932437, 6.440707], [6.09283, 2.814923, 5.738351], [8.316091, 1.120839, 5.417629]]}, "relaxed_by_dft_angstrom": {"symbols": ["Ru", "Ru", "Ru", "Ru", "Ru", "Ru", "Ru", "Ru", "Ru", "Ru", "Ru", "Ru", "Ru", "Ru", "Ru", "Ru", "Ru", "Ru", "Ru", "Ru", "Ru", "Ru", "Ru", "Ru", "Ru", "Ru", "Ru", "Ru", "Ru", "Ru", "Ru", "Ru", "Ru", "Ru", "Ru", "Ru", "Ru", "Ru", "Ru", "Ru", "Ru", "Ru", "Ru", "Ru", "Ru", "Ru", "Ru", "Ru", "Ru", "Ru", "Ru", "Ru", "Ru", "Ru", "Ru", "Ru", "Ru", "Ru", "Ru", "Ru", "Ru", "Ru", "Ru", "Ru", "Ru", "Ru", "Ru", "Ru", "Ru", "Ru", "Ru", "Ru", "Ru", "Ru", "Ru", "Ru", "Ru", "Ru", "Ru", "Ru", "Ru", "Ru", "Ru", "Ru", "Ru", "Ru", "Ru", "Ru"], "cell": [[8.5232, 0.0, 0.0], [0.0, 7.153318, 0.0], [1.70464, 0.0, 19.963102]], "positions": [[2.792939, 2.470579, 15.385663], [4.820038, 0.774963, 15.722525], [2.79721, 4.809615, 16.422747], [4.915034, 3.316141, 16.624051], [2.727698, 0.266132, 17.116726], [4.895806, 5.927528, 17.459346], [2.752251, 2.7919, 18.072593], [4.882865, 1.288611, 18.333454], [2.772863, 5.387952, 18.953972], [4.893718, 3.840813, 19.221853], [2.755332, 0.76991, 19.826138], [3.191104, 6.395331, 0.160826], [1.052719, 3.324428, 0.765111], [3.173573, 1.777289, 1.032992], [1.063571, 5.87663, 1.65351], [3.194185, 4.373341, 1.914371], [1.05063, 1.237713, 2.527618], [3.218738, 6.89911, 2.870238], [1.031402, 3.849101, 3.362913], [3.149226, 2.355627, 3.564217], [1.126398, 6.390279, 4.264439], [3.153497, 4.694662, 4.601301], [1.875017, 6.047238, 14.582852], [4.109518, 4.351622, 14.24599], [1.870746, 1.232956, 13.545768], [4.014522, 6.8928, 13.344464], [1.940258, 3.842791, 12.851789], [4.03375, 2.350869, 12.509169], [1.915705, 6.368559, 11.895922], [4.046691, 4.86527, 11.635061], [1.895093, 1.811293, 11.014543], [4.035839, 0.264154, 10.746662], [1.912624, 4.346569, 10.142377], [4.033812, 2.818672, 9.844587], [1.910598, 6.901087, 9.240302], [4.051343, 5.353948, 8.972421], [1.899745, 2.299971, 8.351903], [4.030731, 0.796682, 8.091042], [1.912686, 4.814372, 7.477795], [4.006178, 3.322451, 7.135175], [1.931914, 0.272442, 6.6425], [4.07569, 5.932286, 6.441196], [1.836918, 2.81362, 5.740974], [4.071419, 1.118003, 5.404112], [7.054539, 2.470579, 15.385663], [9.081638, 0.774963, 15.722525], [7.05881, 4.809615, 16.422747], [9.176634, 3.316141, 16.624051], [6.989298, 0.266132, 17.116726], [9.157406, 5.927528, 17.459346], [7.013851, 2.7919, 18.072593], [9.144465, 1.288611, 18.333454], [7.034463, 5.387952, 18.953972], [9.155318, 3.840813, 19.221853], [7.016932, 0.76991, 19.826138], [7.452704, 6.395331, 0.160826], [5.314319, 3.324428, 0.765111], [7.435173, 1.777289, 1.032992], [5.325171, 5.87663, 1.65351], [7.455785, 4.373341, 1.914371], [5.31223, 1.237713, 2.527618], [7.480338, 6.89911, 2.870238], [5.293002, 3.849101, 3.362913], [7.410826, 2.355627, 3.564217], [5.387998, 6.390279, 4.264439], [7.415097, 4.694662, 4.601301], [6.136617, 6.047238, 14.582852], [8.371118, 4.351622, 14.24599], [6.132346, 1.232956, 13.545768], [8.276122, 6.8928, 13.344464], [6.201858, 3.842791, 12.851789], [8.29535, 2.350869, 12.509169], [6.177305, 6.368559, 11.895922], [8.308291, 4.86527, 11.635061], [6.156693, 1.811293, 11.014543], [8.297439, 0.264154, 10.746662], [6.174224, 4.346569, 10.142377], [8.295412, 2.818672, 9.844587], [6.172198, 6.901087, 9.240302], [8.312943, 5.353948, 8.972421], [6.161345, 2.299971, 8.351903], [8.292331, 0.796682, 8.091042], [6.174286, 4.814372, 7.477795], [8.267778, 3.322451, 7.135175], [6.193514, 0.272442, 6.6425], [8.33729, 5.932286, 6.441196], [6.098518, 2.81362, 5.740974], [8.333019, 1.118003, 5.404112]]}}, {"cell": "Σ7(21-30) tilt boundary with one Sr", "site": "in place of one Ru, 0.4 Å from site 2, 10 neighbours at 2.67–3.05 Å and the next at 3.23", "energy_from_the_grain_eV": -2.445, "k_mesh": [4, 5, 2], "energy_eV": -516029.33773543406, "stress_GPa": [[-4.6714, -0.2179, 1.2788], [-0.2179, -3.3911, 1.1574], [1.2788, 1.1574, -4.5249]], "total_site_moment_bohr_magnetons": 0.0, "start_made_by": "relaxation in the learned potential PET-OMat", "start_angstrom": {"symbols": ["Ru", "Ru", "Ru", "Ru", "Ru", "Ru", "Ru", "Ru", "Ru", "Ru", "Ru", "Ru", "Ru", "Ru", "Ru", "Ru", "Ru", "Ru", "Ru", "Ru", "Ru", "Ru", "Ru", "Ru", "Ru", "Ru", "Ru", "Ru", "Ru", "Ru", "Ru", "Ru", "Ru", "Ru", "Ru", "Ru", "Ru", "Ru", "Ru", "Ru", "Ru", "Ru", "Sr", "Ru", "Ru", "Ru", "Ru", "Ru", "Ru", "Ru", "Ru", "Ru", "Ru", "Ru", "Ru", "Ru", "Ru", "Ru", "Ru", "Ru", "Ru", "Ru", "Ru", "Ru", "Ru", "Ru", "Ru", "Ru", "Ru", "Ru", "Ru", "Ru", "Ru", "Ru", "Ru", "Ru", "Ru", "Ru", "Ru", "Ru", "Ru", "Ru", "Ru", "Ru", "Ru", "Ru", "Ru", "Ru"], "cell": [[8.5232, 0.0, 0.0], [0.0, 7.153318, 0.0], [1.70464, 0.0, 19.963102]], "positions": [[2.836931, 2.490919, 15.361687], [4.852179, 0.825903, 15.728994], [2.866751, 4.847096, 16.418921], [4.973283, 3.362133, 16.594456], [2.784702, 0.313751, 17.106742], [4.965129, 5.980928, 17.430519], [2.820319, 2.844461, 18.028397], [4.957855, 1.352105, 18.308409], [2.85092, 5.455605, 18.919943], [4.976339, 3.899577, 19.172314], [2.8416, 0.839614, 19.787692], [3.277991, 6.47382, 0.12081], [1.14298, 3.39121, 0.6898], [3.271189, 1.855657, 0.996841], [1.155895, 5.973556, 1.581758], [3.29945, 4.451134, 1.809068], [1.164888, 1.327887, 2.483746], [3.307033, 6.980731, 2.848339], [1.125428, 3.988171, 3.17756], [3.386299, 2.426413, 3.541525], [1.167827, 6.479105, 4.250215], [3.284071, 4.877176, 4.447244], [1.807677, 6.020928, 14.629168], [4.087461, 4.357761, 14.245168], [1.83629, 1.189426, 13.570575], [3.955721, 6.865836, 13.388397], [1.891868, 3.796741, 12.906683], [3.976541, 2.310214, 12.572437], [1.850994, 6.319395, 11.953171], [3.979304, 4.818152, 11.68052], [1.822838, 1.766911, 11.06167], [3.962622, 0.215158, 10.805634], [1.838347, 4.279859, 10.212064], [3.963951, 2.754724, 9.900137], [1.824685, 6.824501, 9.321825], [3.982656, 5.302002, 9.056813], [1.817576, 2.213814, 8.463377], [3.919028, 0.724306, 8.125531], [1.846566, 4.812916, 7.643801], [3.972855, 3.254498, 7.246945], [1.822398, 0.111756, 6.696389], [3.9958, 5.794192, 6.460525], [1.526441, 2.76818, 5.551141], [4.023684, 1.024917, 5.404004], [7.097086, 2.48852, 15.365028], [9.115353, 0.826463, 15.728086], [7.125965, 4.845573, 16.421533], [9.23357, 3.362388, 16.592966], [7.046977, 0.311348, 17.103693], [9.224995, 5.980197, 17.426681], [7.083483, 2.842136, 18.035124], [9.216671, 1.351854, 18.308681], [7.112309, 5.452935, 18.925176], [9.233168, 3.89989, 19.17269], [7.101474, 0.83647, 19.7928], [7.534715, 6.470163, 0.116503], [5.409994, 3.385554, 0.710866], [7.53292, 1.849622, 1.00154], [5.41943, 5.960139, 1.606595], [7.529043, 4.452055, 1.815832], [5.433087, 1.299136, 2.469753], [7.576292, 6.96424, 2.811439], [5.411262, 3.94112, 3.297895], [7.526957, 2.4215, 3.561658], [5.496581, 6.491985, 4.256019], [7.504803, 4.757044, 4.503322], [6.068919, 6.021445, 14.630244], [8.344627, 4.35744, 14.247178], [6.095622, 1.189956, 13.574019], [8.217568, 6.865824, 13.390464], [6.152455, 3.793747, 12.89947], [8.239761, 2.308627, 12.578028], [6.113004, 6.315355, 11.955527], [8.241927, 4.815851, 11.68328], [6.08171, 1.759539, 11.07069], [8.22216, 0.214752, 10.809462], [6.0944, 4.280927, 10.212968], [8.208865, 2.745521, 9.911669], [6.08336, 6.843924, 9.316717], [8.212514, 5.293407, 9.058162], [6.057549, 2.191554, 8.424638], [8.214701, 0.715733, 8.138367], [6.070831, 4.764336, 7.57157], [8.083467, 3.250346, 7.314467], [6.060313, 0.144631, 6.761696], [8.264149, 5.753736, 6.499294], [6.052004, 2.827545, 5.736238], [7.988492, 0.895705, 5.426653]]}, "relaxed_by_dft_angstrom": {"symbols": ["Ru", "Ru", "Ru", "Ru", "Ru", "Ru", "Ru", "Ru", "Ru", "Ru", "Ru", "Ru", "Ru", "Ru", "Ru", "Ru", "Ru", "Ru", "Ru", "Ru", "Ru", "Ru", "Ru", "Ru", "Ru", "Ru", "Ru", "Ru", "Ru", "Ru", "Ru", "Ru", "Ru", "Ru", "Ru", "Ru", "Ru", "Ru", "Ru", "Ru", "Ru", "Ru", "Sr", "Ru", "Ru", "Ru", "Ru", "Ru", "Ru", "Ru", "Ru", "Ru", "Ru", "Ru", "Ru", "Ru", "Ru", "Ru", "Ru", "Ru", "Ru", "Ru", "Ru", "Ru", "Ru", "Ru", "Ru", "Ru", "Ru", "Ru", "Ru", "Ru", "Ru", "Ru", "Ru", "Ru", "Ru", "Ru", "Ru", "Ru", "Ru", "Ru", "Ru", "Ru", "Ru", "Ru", "Ru", "Ru"], "cell": [[8.5232, 0.0, 0.0], [0.0, 7.153318, 0.0], [1.70464, 0.0, 19.963102]], "positions": [[2.830792, 2.484956, 15.365875], [4.853553, 0.821152, 15.725227], [2.873616, 4.840951, 16.421524], [4.968809, 3.352086, 16.592314], [2.779868, 0.302931, 17.103966], [4.960641, 5.96961, 17.424861], [2.815567, 2.834403, 18.030002], [4.9539, 1.338349, 18.307066], [2.847619, 5.444398, 18.923777], [4.97528, 3.889198, 19.179646], [2.836703, 0.830387, 19.784381], [3.276136, 6.460077, 0.123199], [1.144087, 3.378583, 0.695083], [3.264826, 1.848787, 0.992704], [1.153588, 5.950153, 1.594207], [3.292306, 4.438993, 1.816598], [1.161238, 1.309002, 2.469668], [3.294261, 6.961513, 2.838643], [1.111368, 3.970969, 3.18141], [3.386795, 2.399051, 3.537435], [1.169071, 6.461933, 4.257398], [3.294992, 4.861519, 4.462605], [1.814708, 6.01885, 14.626975], [4.090791, 4.360427, 14.248553], [1.831266, 1.19384, 13.569088], [3.962958, 6.87008, 13.389572], [1.89902, 3.804707, 12.916], [3.979304, 2.317193, 12.580429], [1.857278, 6.326048, 11.952475], [3.977329, 4.830737, 11.678269], [1.822714, 1.780552, 11.059632], [3.969909, 0.226301, 10.803339], [1.83865, 4.291183, 10.199758], [3.965409, 2.768531, 9.896358], [1.835091, 6.841024, 9.308026], [3.98931, 5.324715, 9.054099], [1.819806, 2.231808, 8.46662], [3.928992, 0.744588, 8.125498], [1.858419, 4.824123, 7.644536], [3.97388, 3.264663, 7.258713], [1.828822, 0.141923, 6.68793], [4.011886, 5.824728, 6.458426], [1.51054, 2.788814, 5.544012], [4.014586, 1.050019, 5.413583], [7.089389, 2.481947, 15.370748], [9.118018, 0.823795, 15.722812], [7.129763, 4.839795, 16.423523], [9.226666, 3.354127, 16.591025], [7.043542, 0.300318, 17.098099], [9.220406, 5.966698, 17.418992], [7.077831, 2.831483, 18.04159], [9.211846, 1.338741, 18.305893], [7.109839, 5.441812, 18.93008], [9.232991, 3.88769, 19.175697], [7.096164, 0.825538, 19.792191], [7.535114, 6.45764, 0.11709], [5.412297, 3.370352, 0.716351], [7.529651, 1.838538, 0.997065], [5.412751, 5.94285, 1.609661], [7.518444, 4.437275, 1.825352], [5.428984, 1.278126, 2.451825], [7.568384, 6.949779, 2.812013], [5.411092, 3.919279, 3.302236], [7.527555, 2.39385, 3.548958], [5.475453, 6.485133, 4.257971], [7.504331, 4.736359, 4.517801], [6.07993, 6.021683, 14.625697], [8.344836, 4.358849, 14.249057], [6.092181, 1.19621, 13.573426], [8.223199, 6.868934, 13.388823], [6.158758, 3.80376, 12.902018], [8.24225, 2.315957, 12.581744], [6.120081, 6.322393, 11.94915], [8.244902, 4.828052, 11.679568], [6.082603, 1.770983, 11.072231], [8.23314, 0.228241, 10.808114], [6.096436, 4.291223, 10.209846], [8.212277, 2.757411, 9.911633], [6.094431, 6.862043, 9.316486], [8.213892, 5.309808, 9.047439], [6.05437, 2.20597, 8.42699], [8.225517, 0.736172, 8.13341], [6.07041, 4.775474, 7.574293], [8.079223, 3.263101, 7.32545], [6.063379, 0.181169, 6.747656], [8.275081, 5.772712, 6.504674], [6.044987, 2.852936, 5.741898], [7.990813, 0.905308, 5.429581]]}}, {"cell": "clean (11-22) twin boundary", "k_mesh": [5, 5, 2], "energy_eV": -471251.61963105586, "stress_GPa": [[1.8758, 0.0, -0.0], [0.0, 1.0378, 0.0626], [-0.0, 0.0626, -0.0302]], "total_site_moment_bohr_magnetons": 0.0, "start_made_by": "relaxation in the learned potential PET-OMat", "start_angstrom": {"symbols": ["Ru", "Ru", "Ru", "Ru", "Ru", "Ru", "Ru", "Ru", "Ru", "Ru", "Ru", "Ru", "Ru", "Ru", "Ru", "Ru", "Ru", "Ru", "Ru", "Ru", "Ru", "Ru", "Ru", "Ru", "Ru", "Ru", "Ru", "Ru", "Ru", "Ru", "Ru", "Ru", "Ru", "Ru", "Ru", "Ru", "Ru", "Ru", "Ru", "Ru", "Ru", "Ru", "Ru", "Ru", "Ru", "Ru", "Ru", "Ru", "Ru", "Ru", "Ru", "Ru", "Ru", "Ru", "Ru", "Ru", "Ru", "Ru", "Ru", "Ru", "Ru", "Ru", "Ru", "Ru", "Ru", "Ru", "Ru", "Ru", "Ru", "Ru", "Ru", "Ru", "Ru", "Ru", "Ru", "Ru", "Ru", "Ru", "Ru", "Ru"], "cell": [[4.682946, 5.046903, -0.0], [-4.682946, 5.046903, -0.0], [0.0, -1.429956, 23.09771]], "positions": [[1.936356, 5.600171, 18.012226], [-1.932537, 3.076719, 18.012226], [-0.398132, -0.16113, 19.093845], [0.40195, 2.362321, 19.093845], [1.94678, 4.169196, 20.263036], [-1.942961, 1.645745, 20.263036], [-0.384989, 3.447389, 21.38852], [0.388808, 0.923937, 21.38852], [-2.73082, 2.715819, 22.542495], [2.734638, 5.239271, 22.542495], [-0.389347, 8.474634, 0.574299], [0.393165, 5.951182, 0.574299], [1.956483, 2.696162, 1.728274], [-1.952665, 5.219613, 1.728274], [-0.394693, 7.021257, 2.853759], [-4.284434, 4.497806, 2.853759], [-2.739604, 6.30468, 4.02295], [2.743423, 3.781229, 4.02295], [-0.405117, 5.590282, 5.104569], [0.408935, 8.113734, 5.104569], [-0.401537, 6.307587, 16.762403], [0.405355, 3.784136, 16.762403], [1.936608, 5.595296, 15.511534], [2.750156, 3.071845, 15.511534], [-0.398147, 4.881123, 14.43096], [0.401965, 2.357672, 14.43096], [1.9464, 4.161735, 13.259635], [-1.942581, 1.638284, 13.259635], [-0.386938, 3.440941, 12.138965], [0.390757, 5.964393, 12.138965], [1.954535, 2.702609, 10.977829], [2.73223, 5.22606, 10.977829], [-0.395073, 1.981815, 9.85716], [0.398891, 4.505266, 9.85716], [1.943326, 6.30933, 8.685835], [2.743438, 3.785878, 8.685835], [-0.404865, 5.595157, 7.605261], [0.408683, 3.071705, 7.605261], [1.939936, 4.882866, 6.354392], [-1.936118, 7.406317, 6.354392], [-2.74659, 5.600171, 18.012226], [2.750408, 3.076719, 18.012226], [-0.398132, 4.885773, 19.093845], [0.40195, 7.409224, 19.093845], [-2.736166, 4.169196, 20.263036], [-1.942961, 6.692647, 20.263036], [4.297956, 3.447389, 21.38852], [0.388808, 5.97084, 21.38852], [1.952126, 2.715819, 22.542495], [-1.948308, 5.239271, 22.542495], [-0.389347, 3.427731, 0.574299], [0.393165, 0.904279, 0.574299], [1.956483, 7.743064, 1.728274], [2.730281, 5.219613, 1.728274], [-0.394693, 1.974354, 2.853759], [0.398511, 4.497806, 2.853759], [1.943341, 6.30468, 4.02295], [-1.939523, 3.781229, 4.02295], [-0.405117, 0.54338, 5.104569], [0.408935, 3.066831, 5.104569], [-0.401537, 1.260684, 16.762403], [-4.277591, 3.784136, 16.762403], [-2.746338, 5.595296, 15.511534], [-1.93279, 3.071845, 15.511534], [-0.398147, -0.16578, 14.43096], [0.401965, 7.404574, 14.43096], [-2.736546, 4.161735, 13.259635], [-1.942581, 6.685187, 13.259635], [-0.386938, 8.487844, 12.138965], [0.390757, 0.91749, 12.138965], [-2.728411, 2.702609, 10.977829], [-1.950716, 5.22606, 10.977829], [-0.395073, 7.028718, 9.85716], [-4.284054, 4.505266, 9.85716], [-2.73962, 6.30933, 8.685835], [-1.939508, 3.785878, 8.685835], [-0.404865, 0.548254, 7.605261], [0.408683, 8.118608, 7.605261], [-2.743009, 4.882866, 6.354392], [-1.936118, 2.359414, 6.354392]]}, "relaxed_by_dft_angstrom": {"symbols": ["Ru", "Ru", "Ru", "Ru", "Ru", "Ru", "Ru", "Ru", "Ru", "Ru", "Ru", "Ru", "Ru", "Ru", "Ru", "Ru", "Ru", "Ru", "Ru", "Ru", "Ru", "Ru", "Ru", "Ru", "Ru", "Ru", "Ru", "Ru", "Ru", "Ru", "Ru", "Ru", "Ru", "Ru", "Ru", "Ru", "Ru", "Ru", "Ru", "Ru", "Ru", "Ru", "Ru", "Ru", "Ru", "Ru", "Ru", "Ru", "Ru", "Ru", "Ru", "Ru", "Ru", "Ru", "Ru", "Ru", "Ru", "Ru", "Ru", "Ru", "Ru", "Ru", "Ru", "Ru", "Ru", "Ru", "Ru", "Ru", "Ru", "Ru", "Ru", "Ru", "Ru", "Ru", "Ru", "Ru", "Ru", "Ru", "Ru", "Ru"], "cell": [[4.682946, 5.046903, 0.0], [-4.682946, 5.046903, 0.0], [0.0, -1.429956, 23.09771]], "positions": [[1.939258, 5.599033, 18.01309], [-1.93544, 3.075581, 18.01309], [-0.406529, -0.155664, 19.085657], [0.410347, 2.367787, 19.085657], [1.948109, 4.169616, 20.267463], [-1.94429, 1.646165, 20.267463], [-0.388038, 3.449269, 21.385978], [0.391856, 0.925818, 21.385978], [-2.73107, 2.711311, 22.546359], [2.734889, 5.234763, 22.546359], [-0.389597, 8.479142, 0.570435], [0.393416, 5.95569, 0.570435], [1.953435, 2.694281, 1.730817], [-1.949617, 5.217732, 1.730817], [-0.393364, 7.020837, 2.849332], [-4.285763, 4.497385, 2.849332], [-2.748002, 6.299214, 4.031138], [2.75182, 3.775763, 4.031138], [-0.402215, 5.59142, 5.103704], [0.406033, 8.114872, 5.103704], [-0.407131, 6.328487, 16.761617], [0.41095, 3.805036, 16.761617], [1.941139, 5.592477, 15.512982], [2.745625, 3.069026, 15.512982], [-0.407214, 4.881771, 14.439165], [0.411032, 2.35832, 14.439165], [1.949992, 4.158378, 13.253565], [-1.946174, 1.634926, 13.253565], [-0.389799, 3.446224, 12.144681], [0.393618, 5.969675, 12.144681], [1.951674, 2.697327, 10.972114], [2.735091, 5.220778, 10.972114], [-0.391481, 1.985172, 9.86323], [0.395299, 4.508624, 9.86323], [1.934259, 6.308682, 8.67763], [2.752505, 3.78523, 8.67763], [-0.400334, 5.597976, 7.603812], [0.404152, 3.074524, 7.603812], [1.934342, 4.861966, 6.355178], [-1.930523, 7.385417, 6.355178], [-2.743688, 5.599033, 18.01309], [2.747506, 3.075581, 18.01309], [-0.406529, 4.891239, 19.085657], [0.410347, 7.41469, 19.085657], [-2.734837, 4.169616, 20.267463], [-1.94429, 6.693068, 20.267463], [4.294908, 3.449269, 21.385978], [0.391856, 5.972721, 21.385978], [1.951876, 2.711311, 22.546359], [-1.948057, 5.234763, 22.546359], [-0.389597, 3.432239, 0.570435], [0.393416, 0.908787, 0.570435], [1.953435, 7.741184, 1.730817], [2.733329, 5.217732, 1.730817], [-0.393364, 1.973934, 2.849332], [0.397183, 4.497385, 2.849332], [1.934944, 6.299214, 4.031138], [-1.931126, 3.775763, 4.031138], [-0.402215, 0.544517, 5.103704], [0.406033, 3.067969, 5.103704], [-0.407131, 1.281584, 16.761617], [-4.271996, 3.805036, 16.761617], [-2.741807, 5.592477, 15.512982], [-1.937321, 3.069026, 15.512982], [-0.407214, -0.165132, 14.439165], [0.411032, 7.405223, 14.439165], [-2.732954, 4.158378, 13.253565], [-1.946174, 6.681829, 13.253565], [-0.389799, 8.493127, 12.144681], [0.393618, 0.922772, 12.144681], [-2.731272, 2.697327, 10.972114], [-1.947855, 5.220778, 10.972114], [-0.391481, 7.032075, 9.86323], [-4.287647, 4.508624, 9.86323], [-2.748687, 6.308682, 8.67763], [-1.930441, 3.78523, 8.67763], [-0.400334, 0.551073, 7.603812], [0.404152, 8.121427, 7.603812], [-2.748604, 4.861966, 6.355178], [-1.930523, 2.338514, 6.355178]]}}, {"cell": "(11-22) twin boundary with one Sr", "site": "in place of one Ru, 0.2 Å from site 3, with like sites only 2.65 Å apart, 12 neighbours at 2.74–2.89 Å and the next at 3.64", "energy_from_the_grain_eV": -0.817, "k_mesh": [5, 5, 2], "energy_eV": -468912.1183504232, "stress_GPa": [[-1.5095, -0.532, 0.0156], [-0.532, -2.7054, 0.0785], [0.0156, 0.0785, -3.5539]], "total_site_moment_bohr_magnetons": 0.0, "start_made_by": "relaxation in the learned potential PET-OMat", "start_angstrom": {"symbols": ["Ru", "Ru", "Ru", "Ru", "Ru", "Ru", "Ru", "Ru", "Ru", "Ru", "Ru", "Ru", "Ru", "Ru", "Ru", "Ru", "Ru", "Ru", "Ru", "Ru", "Ru", "Ru", "Ru", "Ru", "Ru", "Ru", "Ru", "Ru", "Ru", "Ru", "Ru", "Ru", "Ru", "Ru", "Ru", "Ru", "Ru", "Ru", "Ru", "Ru", "Ru", "Ru", "Ru", "Ru", "Ru", "Ru", "Ru", "Ru", "Ru", "Ru", "Ru", "Ru", "Ru", "Ru", "Ru", "Ru", "Ru", "Ru", "Ru", "Ru", "Ru", "Sr", "Ru", "Ru", "Ru", "Ru", "Ru", "Ru", "Ru", "Ru", "Ru", "Ru", "Ru", "Ru", "Ru", "Ru", "Ru", "Ru", "Ru", "Ru"], "cell": [[4.682946, 5.046903, 0.0], [-4.682946, 5.046903, 0.0], [0.0, -1.429956, 23.09771]], "positions": [[1.963144, 5.617569, 18.030216], [-1.813863, 3.075122, 18.087691], [-0.438315, -0.123791, 19.19808], [0.422465, 2.350007, 19.1322], [1.945385, 4.183952, 20.314408], [-1.948928, 1.664115, 20.319034], [-0.388334, 3.453033, 21.438838], [0.399198, 0.937445, 21.44636], [-2.730757, 2.721037, 22.588202], [2.737674, 5.244485, 22.586837], [-0.390038, 8.484688, 0.60901], [0.396837, 5.962652, 0.603811], [1.954328, 2.701497, 1.757198], [-1.947607, 5.226199, 1.756722], [-0.392322, 7.02689, 2.868349], [-4.283909, 4.5038, 2.870197], [-2.746913, 6.305753, 4.043467], [2.753455, 3.782358, 4.043807], [-0.399818, 5.597299, 5.1088], [0.406488, 8.120376, 5.108299], [-0.528177, 6.123059, 16.764919], [0.437158, 3.782213, 16.765149], [1.966825, 5.608771, 15.505803], [2.652308, 3.061995, 15.47732], [-0.376926, 4.891435, 14.395251], [0.421156, 2.33847, 14.402123], [1.947488, 4.170431, 13.216669], [-1.95229, 1.65067, 13.211736], [-0.390492, 3.447958, 12.101319], [0.389647, 5.969897, 12.104564], [1.953202, 2.704453, 10.950044], [2.737673, 5.228846, 10.94195], [-0.389755, 1.991455, 9.83693], [0.398598, 4.512872, 9.839828], [1.934938, 6.315055, 8.662787], [2.75273, 3.790537, 8.661789], [-0.398134, 5.601924, 7.595551], [0.40575, 3.078577, 7.592868], [1.936093, 4.866767, 6.352376], [-1.929218, 7.389213, 6.353489], [-2.709838, 5.646107, 18.083664], [2.656146, 3.070548, 18.057349], [-0.376402, 4.903354, 19.139777], [0.414911, 7.364245, 19.224842], [-2.730296, 4.177888, 20.279237], [-1.932328, 6.711481, 20.318402], [4.298748, 3.465341, 21.445273], [0.387514, 5.975237, 21.436535], [1.953394, 2.719626, 22.578184], [-1.950217, 5.239445, 22.579833], [-0.387769, 3.440276, 0.60602], [0.395686, 0.914864, 0.606593], [1.954027, 7.749418, 1.755801], [2.733365, 5.22458, 1.756071], [-0.393499, 1.980127, 2.869777], [0.39934, 4.502182, 2.870045], [1.935771, 6.305494, 4.044071], [-1.930066, 3.782627, 4.044101], [-0.400153, 0.550372, 5.108317], [0.406325, 3.07343, 5.108445], [-0.375185, 1.34111, 16.767312], [-4.196305, 3.628068, 16.766067], [-2.708497, 5.639188, 15.450108], [-1.817739, 3.067417, 15.448956], [-0.438883, -0.135387, 14.336364], [0.415218, 7.35127, 14.309742], [-2.728251, 4.165181, 13.251042], [-1.93422, 6.697329, 13.211418], [-0.385986, 8.507618, 12.095257], [0.400942, 0.932409, 12.094155], [-2.731035, 2.705714, 10.93999], [-1.950175, 5.223394, 10.948862], [-0.392287, 7.035719, 9.834338], [-4.285612, 4.511978, 9.837013], [-2.747557, 6.314447, 8.661084], [-1.928387, 3.791817, 8.661552], [-0.398916, 0.555618, 7.5943], [0.40518, 8.1261, 7.592685], [-2.747078, 4.866899, 6.353568], [-1.929729, 2.342528, 6.353428]]}, "relaxed_by_dft_angstrom": {"symbols": ["Ru", "Ru", "Ru", "Ru", "Ru", "Ru", "Ru", "Ru", "Ru", "Ru", "Ru", "Ru", "Ru", "Ru", "Ru", "Ru", "Ru", "Ru", "Ru", "Ru", "Ru", "Ru", "Ru", "Ru", "Ru", "Ru", "Ru", "Ru", "Ru", "Ru", "Ru", "Ru", "Ru", "Ru", "Ru", "Ru", "Ru", "Ru", "Ru", "Ru", "Ru", "Ru", "Ru", "Ru", "Ru", "Ru", "Ru", "Ru", "Ru", "Ru", "Ru", "Ru", "Ru", "Ru", "Ru", "Ru", "Ru", "Ru", "Ru", "Ru", "Ru", "Sr", "Ru", "Ru", "Ru", "Ru", "Ru", "Ru", "Ru", "Ru", "Ru", "Ru", "Ru", "Ru", "Ru", "Ru", "Ru", "Ru", "Ru", "Ru"], "cell": [[4.682946, 5.046903, 0.0], [-4.682946, 5.046903, 0.0], [0.0, -1.429956, 23.09771]], "positions": [[1.970678, 5.619035, 18.011619], [-1.811678, 3.077606, 18.083543], [-0.432576, -0.124414, 19.199011], [0.422594, 2.342166, 19.121918], [1.945215, 4.181152, 20.305219], [-1.95739, 1.661219, 20.313725], [-0.392827, 3.449239, 21.435949], [0.400643, 0.933607, 21.443835], [-2.730319, 2.726639, 22.584755], [2.737414, 5.244092, 22.579867], [-0.390929, 8.483481, 0.609734], [0.398302, 5.962968, 0.605457], [1.952208, 2.703037, 1.753865], [-1.948795, 5.229234, 1.754141], [-0.391475, 7.029369, 2.867763], [-4.284283, 4.505161, 2.869087], [-2.747663, 6.30333, 4.041418], [2.751592, 3.782305, 4.043253], [-0.40045, 5.597712, 5.11245], [0.405818, 8.121572, 5.109121], [-0.506337, 6.129733, 16.766853], [0.432577, 3.79532, 16.766231], [1.973656, 5.611821, 15.522863], [2.655026, 3.064398, 15.477198], [-0.367771, 4.887436, 14.393473], [0.423685, 2.333531, 14.412493], [1.947991, 4.167061, 13.222822], [-1.958261, 1.647492, 13.214977], [-0.395411, 3.444245, 12.104265], [0.390634, 5.964038, 12.116729], [1.95346, 2.699145, 10.955196], [2.737005, 5.230466, 10.947221], [-0.39174, 1.993353, 9.836814], [0.400927, 4.514652, 9.840718], [1.934491, 6.310756, 8.666463], [2.753665, 3.792183, 8.663779], [-0.399484, 5.601386, 7.596891], [0.404598, 3.078653, 7.593539], [1.936261, 4.868201, 6.354051], [-1.931104, 7.392383, 6.354621], [-2.707871, 5.642406, 18.075129], [2.65474, 3.072174, 18.056518], [-0.368555, 4.898112, 19.141797], [0.404181, 7.35838, 19.221863], [-2.732024, 4.171095, 20.272191], [-1.93172, 6.708583, 20.310564], [4.301778, 3.467581, 21.441498], [0.387509, 5.969428, 21.423319], [1.952383, 2.714101, 22.573191], [-1.951769, 5.24362, 22.578999], [-0.389686, 3.441365, 0.606845], [0.395823, 0.908778, 0.603298], [1.953778, 7.746384, 1.750738], [2.734067, 5.226565, 1.755239], [-0.392395, 1.981601, 2.868186], [0.397852, 4.502176, 2.870598], [1.934508, 6.307494, 4.044033], [-1.928847, 3.784655, 4.045435], [-0.401504, 0.551917, 5.10867], [0.40708, 3.073557, 5.108635], [-0.360577, 1.3498, 16.767282], [-4.226095, 3.645101, 16.768003], [-2.706625, 5.635455, 15.45761], [-1.813373, 3.069904, 15.450179], [-0.432606, -0.133771, 14.336376], [0.405087, 7.349413, 14.316036], [-2.730036, 4.158336, 13.257787], [-1.932003, 6.695462, 13.21841], [-0.382843, 8.509792, 12.098096], [0.402048, 0.929125, 12.095718], [-2.73092, 2.713261, 10.942666], [-1.951335, 5.230319, 10.949358], [-0.393392, 7.03579, 9.834719], [-4.285505, 4.508001, 9.840303], [-2.749083, 6.314949, 8.663307], [-1.931114, 3.792985, 8.663999], [-0.400076, 0.555723, 7.592909], [0.405223, 8.125783, 7.595908], [-2.747591, 4.868132, 6.355014], [-1.931558, 2.345845, 6.350218]]}}, {"cell": "(11-22) twin boundary with one Sr", "site": "in place of one Ru, 0.2 Å from site 1, with like sites only 2.50 Å apart, 11 neighbours at 2.57–2.89 Å and the next at 3.50", "energy_from_the_grain_eV": -0.662, "k_mesh": [5, 5, 2], "energy_eV": -468911.94982926734, "stress_GPa": [[-1.3209, -0.0731, 0.3654], [-0.0731, -2.3017, -0.279], [0.3654, -0.279, -3.8497]], "total_site_moment_bohr_magnetons": 0.0, "start_made_by": "relaxation in the learned potential PET-OMat", "start_angstrom": {"symbols": ["Ru", "Sr", "Ru", "Ru", "Ru", "Ru", "Ru", "Ru", "Ru", "Ru", "Ru", "Ru", "Ru", "Ru", "Ru", "Ru", "Ru", "Ru", "Ru", "Ru", "Ru", "Ru", "Ru", "Ru", "Ru", "Ru", "Ru", "Ru", "Ru", "Ru", "Ru", "Ru", "Ru", "Ru", "Ru", "Ru", "Ru", "Ru", "Ru", "Ru", "Ru", "Ru", "Ru", "Ru", "Ru", "Ru", "Ru", "Ru", "Ru", "Ru", "Ru", "Ru", "Ru", "Ru", "Ru", "Ru", "Ru", "Ru", "Ru", "Ru", "Ru", "Ru", "Ru", "Ru", "Ru", "Ru", "Ru", "Ru", "Ru", "Ru", "Ru", "Ru", "Ru", "Ru", "Ru", "Ru", "Ru", "Ru", "Ru", "Ru"], "cell": [[4.682946, 5.046903, 0.0], [-4.682946, 5.046903, 0.0], [0.0, -1.429956, 23.09771]], "positions": [[1.924658, 5.470671, 18.02044], [-2.025294, 3.085752, 17.897105], [-0.408474, -0.129655, 19.105366], [0.449861, 2.384251, 19.166118], [1.940938, 4.170577, 20.336923], [-1.948138, 1.607703, 20.376096], [-0.41029, 3.464149, 21.408395], [0.37373, 0.955219, 21.435097], [-2.737633, 2.736269, 22.602354], [2.717049, 5.251893, 22.5936], [-0.398629, 8.494147, 0.604062], [0.382604, 5.969657, 0.610245], [1.946917, 2.709007, 1.768626], [-1.9551, 5.230487, 1.766899], [-0.398133, 7.032857, 2.877209], [-4.291291, 4.509292, 2.873393], [-2.750011, 6.307556, 4.052818], [2.751136, 3.783716, 4.052905], [-0.40004, 5.599715, 5.11504], [0.405303, 8.123791, 5.116022], [-0.393603, 6.29411, 16.802251], [0.505663, 3.779449, 16.659098], [1.996971, 5.593108, 15.509219], [2.769918, 3.038445, 15.48398], [-0.356697, 4.889062, 14.404788], [0.438268, 2.348188, 14.405217], [1.973189, 4.145357, 13.226197], [-1.937409, 1.618651, 13.198519], [-0.369009, 3.439385, 12.113218], [0.415224, 5.953485, 12.117112], [1.968008, 2.687519, 10.955059], [2.75143, 5.206878, 10.947358], [-0.378982, 1.977426, 9.846219], [0.411137, 4.499782, 9.847381], [1.945477, 6.30171, 8.666732], [2.763732, 3.77654, 8.66667], [-0.390565, 5.593183, 7.601898], [0.413702, 3.068878, 7.601895], [1.939431, 4.861656, 6.360438], [-1.925777, 7.385183, 6.361295], [-2.800373, 5.715574, 18.054452], [2.765213, 3.078109, 18.040154], [-0.361443, 4.964334, 19.175814], [0.313273, 7.418842, 19.184259], [-2.761176, 4.228437, 20.372506], [-1.94579, 6.699162, 20.3084], [4.280016, 3.480584, 21.444682], [0.386058, 6.002365, 21.440159], [1.940982, 2.727339, 22.595044], [-1.954676, 5.256581, 22.608016], [-0.399493, 3.448916, 0.612988], [0.387211, 0.925112, 0.613753], [1.945858, 7.752692, 1.769766], [2.728099, 5.231312, 1.764972], [-0.39852, 1.987295, 2.8746], [0.393372, 4.510343, 2.874983], [1.933534, 6.307659, 4.05112], [-1.932273, 3.784872, 4.053401], [-0.400123, 0.552394, 5.114975], [0.404219, 3.07654, 5.115836], [-0.314573, 1.246987, 16.668666], [-4.3946, 3.801578, 16.667951], [-2.726296, 5.546964, 15.508754], [-1.908143, 3.066206, 15.319414], [-0.391445, -0.174623, 14.382584], [0.434428, 7.395516, 14.418479], [-2.723206, 4.158618, 13.184653], [-1.928264, 6.664395, 13.231551], [-0.373318, 8.478691, 12.116061], [0.412887, 0.908361, 12.110699], [-2.71634, 2.687727, 10.940672], [-1.930116, 5.212802, 10.943239], [-0.377497, 7.024412, 9.846488], [-4.275272, 4.500214, 9.844763], [-2.738972, 6.302588, 8.667299], [-1.919092, 3.779238, 8.664873], [-0.39166, 0.54562, 7.601244], [0.414383, 8.115601, 7.601952], [-2.743336, 4.862367, 6.36068], [-1.9259, 2.337364, 6.360402]]}, "relaxed_by_dft_angstrom": {"symbols": ["Ru", "Sr", "Ru", "Ru", "Ru", "Ru", "Ru", "Ru", "Ru", "Ru", "Ru", "Ru", "Ru", "Ru", "Ru", "Ru", "Ru", "Ru", "Ru", "Ru", "Ru", "Ru", "Ru", "Ru", "Ru", "Ru", "Ru", "Ru", "Ru", "Ru", "Ru", "Ru", "Ru", "Ru", "Ru", "Ru", "Ru", "Ru", "Ru", "Ru", "Ru", "Ru", "Ru", "Ru", "Ru", "Ru", "Ru", "Ru", "Ru", "Ru", "Ru", "Ru", "Ru", "Ru", "Ru", "Ru", "Ru", "Ru", "Ru", "Ru", "Ru", "Ru", "Ru", "Ru", "Ru", "Ru", "Ru", "Ru", "Ru", "Ru", "Ru", "Ru", "Ru", "Ru", "Ru", "Ru", "Ru", "Ru", "Ru", "Ru"], "cell": [[4.682946, 5.046903, 0.0], [-4.682946, 5.046903, 0.0], [0.0, -1.429956, 23.09771]], "positions": [[1.927842, 5.46645, 18.016449], [-2.022182, 3.083357, 17.890267], [-0.399521, -0.140398, 19.089917], [0.450019, 2.382961, 19.169381], [1.942522, 4.171983, 20.325731], [-1.946861, 1.614007, 20.376235], [-0.406571, 3.454319, 21.405141], [0.37207, 0.954354, 21.43236], [-2.733212, 2.74296, 22.603423], [2.71591, 5.245692, 22.580657], [-0.400221, 8.489353, 0.601329], [0.385763, 5.971841, 0.613921], [1.950195, 2.711691, 1.771654], [-1.95443, 5.225012, 1.765529], [-0.398806, 7.036397, 2.877065], [-4.290302, 4.513755, 2.873122], [-2.75097, 6.311785, 4.052316], [2.752349, 3.784111, 4.055409], [-0.400343, 5.599392, 5.116773], [0.406192, 8.124014, 5.116896], [-0.394739, 6.296591, 16.80024], [0.494467, 3.770716, 16.66273], [1.996326, 5.587551, 15.521936], [2.77202, 3.042592, 15.481331], [-0.353214, 4.891303, 14.400761], [0.43545, 2.343612, 14.405603], [1.96846, 4.145232, 13.227336], [-1.9392, 1.623229, 13.20611], [-0.372443, 3.441545, 12.115646], [0.412758, 5.95201, 12.117895], [1.965951, 2.688157, 10.957054], [2.748065, 5.213973, 10.944486], [-0.379843, 1.97838, 9.848946], [0.411867, 4.501334, 9.848207], [1.943778, 6.300798, 8.668922], [2.761839, 3.7771, 8.664705], [-0.391657, 5.593546, 7.601117], [0.411684, 3.068617, 7.603869], [1.938818, 4.861929, 6.362716], [-1.926028, 7.388232, 6.360629], [-2.799809, 5.71565, 18.057614], [2.766696, 3.075131, 18.025043], [-0.358638, 4.965797, 19.178415], [0.309316, 7.412123, 19.204949], [-2.755419, 4.225657, 20.363686], [-1.936177, 6.69256, 20.303496], [4.286372, 3.481629, 21.449125], [0.388736, 6.00137, 21.441968], [1.938632, 2.724406, 22.595223], [-1.95174, 5.25848, 22.606591], [-0.399263, 3.452852, 0.614241], [0.391759, 0.922875, 0.612978], [1.949184, 7.753342, 1.768925], [2.730738, 5.236694, 1.768528], [-0.396864, 1.98702, 2.872123], [0.394233, 4.514635, 2.875744], [1.934963, 6.310786, 4.051675], [-1.931066, 3.788541, 4.051822], [-0.39906, 0.553802, 5.117514], [0.404046, 3.078131, 5.118891], [-0.330106, 1.226691, 16.681828], [-4.387284, 3.800159, 16.651454], [-2.725331, 5.563084, 15.517543], [-1.908297, 3.079781, 15.319438], [-0.388816, -0.170215, 14.373979], [0.421159, 7.386211, 14.421347], [-2.726979, 4.158468, 13.188264], [-1.924535, 6.660665, 13.230282], [-0.375849, 8.478307, 12.112925], [0.412245, 0.904076, 12.112614], [-2.719373, 2.688311, 10.94638], [-1.934624, 5.214874, 10.943111], [-0.380356, 7.024624, 9.846841], [-4.275619, 4.499796, 9.845379], [-2.740908, 6.301952, 8.669726], [-1.920595, 3.78058, 8.665415], [-0.392377, 0.546491, 7.600083], [0.414795, 8.114953, 7.60239], [-2.742845, 4.864338, 6.361348], [-1.927838, 2.340021, 6.360848]]}}, {"cell": "clean Σ7(0001) twist boundary", "k_mesh": [5, 5, 1], "energy_eV": -494812.4085025816, "stress_GPa": [[0.6578, 0.0154, 0.0758], [0.0154, 0.58, 0.4806], [0.0758, 0.4806, -0.583]], "total_site_moment_bohr_magnetons": 0.0, "start_made_by": "relaxation in the learned potential PET-OMat", "start_angstrom": {"symbols": ["Ru", "Ru", "Ru", "Ru", "Ru", "Ru", "Ru", "Ru", "Ru", "Ru", "Ru", "Ru", "Ru", "Ru", "Ru", "Ru", "Ru", "Ru", "Ru", "Ru", "Ru", "Ru", "Ru", "Ru", "Ru", "Ru", "Ru", "Ru", "Ru", "Ru", "Ru", "Ru", "Ru", "Ru", "Ru", "Ru", "Ru", "Ru", "Ru", "Ru", "Ru", "Ru", "Ru", "Ru", "Ru", "Ru", "Ru", "Ru", "Ru", "Ru", "Ru", "Ru", "Ru", "Ru", "Ru", "Ru", "Ru", "Ru", "Ru", "Ru", "Ru", "Ru", "Ru", "Ru", "Ru", "Ru", "Ru", "Ru", "Ru", "Ru", "Ru", "Ru", "Ru", "Ru", "Ru", "Ru", "Ru", "Ru", "Ru", "Ru", "Ru", "Ru", "Ru", "Ru"], "cell": [[6.75925, 2.341473, 0.0], [1.35185, 7.024419, 0.0], [0.225308, 2.809767, 25.827049]], "positions": [[0.902868, 3.211576, 22.634739], [6.273424, 4.771866, 20.570507], [2.272997, 5.568204, 22.641307], [0.995891, 4.755861, 20.528429], [3.634771, 7.895809, 22.659712], [2.262351, 7.191777, 20.583], [4.953037, 10.230827, 22.644286], [3.587868, 9.466134, 20.482817], [4.951775, 5.563034, 22.679891], [3.578474, 4.743721, 20.551294], [6.321469, 7.865378, 22.657082], [4.992962, 7.099325, 20.512741], [7.659033, 10.244788, 22.645814], [6.302421, 9.418321, 20.603267], [0.686711, 0.401295, 1.081702], [7.665914, 11.79725, 24.779835], [2.037118, 2.747386, 1.080806], [0.915997, 4.772589, 24.774962], [3.38613, 5.085299, 1.077103], [2.259016, 7.119687, 24.779676], [4.741876, 7.427949, 1.081066], [3.609691, 9.457248, 24.762253], [4.742724, 2.742212, 1.099537], [3.611227, 4.769961, 24.778631], [6.094287, 5.078427, 1.082655], [4.96678, 7.113478, 24.78574], [7.437415, 7.425723, 1.085965], [6.316775, 9.451075, 24.780367], [2.073836, 7.429092, 5.292091], [7.447708, 8.988986, 3.225661], [2.058842, 2.777042, 5.256673], [0.695641, 1.953935, 3.215358], [3.355308, 5.101786, 5.345286], [2.030174, 4.332796, 3.208727], [4.771797, 7.448068, 5.310386], [3.399852, 6.637977, 3.18046], [4.764372, 2.740607, 5.386003], [3.401707, 1.964692, 3.215275], [6.095573, 5.000514, 5.281654], [4.718445, 4.304192, 3.206577], [7.356886, 7.44464, 5.325313], [6.078654, 6.628881, 3.219114], [1.527866, 5.028132, 16.110754], [6.664718, 7.181141, 18.223745], [4.035603, 4.066397, 16.116173], [2.498455, 3.848061, 18.25843], [7.931295, 10.066205, 16.132493], [6.378504, 9.893301, 18.171444], [3.668701, 6.715937, 16.137154], [2.118374, 6.446765, 18.192878], [6.184978, 5.710265, 16.138042], [4.672639, 5.524188, 18.300774], [3.288831, 9.412189, 16.096887], [0.430285, 2.116533, 18.216664], [5.777623, 8.407314, 16.131516], [4.251338, 8.155354, 18.227038], [1.547048, 5.052375, 11.862162], [6.749485, 7.171768, 13.999498], [4.0543, 4.053639, 11.860983], [2.508498, 3.827598, 13.985798], [7.913766, 10.072383, 11.869683], [6.371462, 9.851587, 13.999765], [3.662779, 6.722991, 11.852136], [2.12053, 6.497933, 13.99763], [6.176185, 5.726581, 11.863688], [4.634583, 5.501326, 14.008517], [1.924368, 2.37216, 11.861516], [0.383234, 2.151433, 13.992624], [5.788143, 8.395804, 11.874574], [4.242523, 8.169536, 14.001038], [1.635983, 5.043784, 7.643166], [6.769664, 7.19568, 9.746989], [4.04586, 4.058929, 7.639888], [2.518893, 3.815795, 9.731402], [7.87046, 10.105978, 7.635613], [5.010824, 2.811502, 9.765272], [3.630803, 6.701983, 7.554616], [2.112703, 6.516207, 9.725546], [6.170389, 5.782035, 7.66414], [4.627182, 5.50647, 9.725727], [1.912656, 2.330351, 7.690208], [0.361871, 2.15711, 9.729363], [5.796156, 8.373907, 7.608014], [4.259148, 8.157594, 9.742872]]}, "relaxed_by_dft_angstrom": {"symbols": ["Ru", "Ru", "Ru", "Ru", "Ru", "Ru", "Ru", "Ru", "Ru", "Ru", "Ru", "Ru", "Ru", "Ru", "Ru", "Ru", "Ru", "Ru", "Ru", "Ru", "Ru", "Ru", "Ru", "Ru", "Ru", "Ru", "Ru", "Ru", "Ru", "Ru", "Ru", "Ru", "Ru", "Ru", "Ru", "Ru", "Ru", "Ru", "Ru", "Ru", "Ru", "Ru", "Ru", "Ru", "Ru", "Ru", "Ru", "Ru", "Ru", "Ru", "Ru", "Ru", "Ru", "Ru", "Ru", "Ru", "Ru", "Ru", "Ru", "Ru", "Ru", "Ru", "Ru", "Ru", "Ru", "Ru", "Ru", "Ru", "Ru", "Ru", "Ru", "Ru", "Ru", "Ru", "Ru", "Ru", "Ru", "Ru", "Ru", "Ru", "Ru", "Ru", "Ru", "Ru"], "cell": [[6.75925, 2.341473, 0.0], [1.35185, 7.024419, 0.0], [0.225308, 2.809767, 25.827049]], "positions": [[0.908792, 3.205476, 22.630252], [6.289533, 4.764894, 20.567296], [2.272858, 5.557547, 22.635755], [0.986373, 4.737231, 20.539075], [3.629604, 7.889319, 22.662644], [2.272736, 7.161603, 20.574546], [4.957556, 10.221301, 22.638516], [3.597254, 9.46409, 20.501941], [4.958827, 5.553173, 22.67764], [3.583399, 4.739599, 20.54551], [6.322589, 7.866634, 22.65319], [4.987436, 7.086538, 20.51908], [7.662405, 10.235023, 22.640287], [6.300674, 9.409823, 20.586335], [0.688528, 0.401273, 1.095444], [7.66629, 11.79822, 24.766783], [2.039298, 2.750667, 1.087625], [0.918363, 4.769259, 24.771678], [3.388663, 5.08893, 1.098839], [2.262864, 7.117142, 24.771539], [4.740085, 7.43395, 1.097937], [3.609862, 9.453592, 24.751876], [4.745325, 2.746498, 1.110454], [3.615456, 4.765013, 24.762643], [6.093595, 5.081548, 1.091955], [4.967098, 7.110065, 24.763826], [7.437149, 7.429977, 1.088748], [6.317033, 9.448626, 24.774463], [2.062757, 7.436791, 5.297872], [7.445714, 8.995305, 3.231039], [2.064392, 2.788939, 5.275507], [0.695929, 1.963811, 3.220875], [3.366294, 5.114991, 5.339251], [2.032436, 4.332841, 3.21257], [4.76922, 7.453279, 5.315918], [3.395908, 6.647746, 3.182224], [4.759841, 2.743291, 5.36512], [3.399234, 1.97564, 3.221279], [6.088373, 5.031912, 5.288662], [4.727035, 4.310366, 3.203161], [7.369325, 7.462649, 5.316503], [6.082201, 6.64078, 3.224191], [1.530126, 5.043136, 16.115482], [6.673588, 7.184978, 18.225622], [4.039669, 4.070057, 16.118487], [2.489797, 3.851593, 18.252466], [7.925754, 10.073951, 16.134712], [6.375124, 9.906801, 18.189666], [3.66809, 6.725406, 16.140739], [2.125283, 6.468551, 18.201953], [6.18271, 5.722132, 16.143165], [4.661313, 5.544233, 18.273199], [3.285354, 9.416169, 16.100107], [0.416734, 2.141605, 18.21412], [5.780229, 8.416187, 16.133762], [4.257736, 8.169572, 18.232619], [1.549224, 5.049625, 11.85374], [6.744457, 7.173854, 14.006943], [4.054473, 4.050647, 11.844917], [2.507241, 3.82872, 14.003605], [7.910844, 10.067573, 11.860994], [6.368734, 9.854477, 14.011397], [3.661501, 6.720672, 11.840802], [2.120823, 6.497823, 14.005657], [6.172593, 5.725614, 11.855891], [4.633011, 5.502563, 14.019895], [1.923936, 2.368489, 11.849815], [0.383732, 2.155296, 13.99988], [5.786143, 8.393932, 11.855855], [4.23963, 8.171379, 14.016644], [1.622238, 5.03875, 7.640122], [6.764555, 7.179211, 9.741753], [4.036976, 4.044691, 7.632622], [2.513121, 3.805672, 9.728886], [7.878681, 10.081303, 7.640669], [5.010843, 2.807336, 9.762901], [3.637635, 6.68282, 7.584277], [2.112224, 6.502581, 9.719521], [6.159208, 5.759993, 7.656279], [4.624528, 5.495915, 9.721134], [1.912095, 2.314523, 7.671173], [0.364678, 2.149043, 9.725783], [5.803502, 8.370088, 7.613211], [4.252063, 8.153317, 9.739669]]}}, {"cell": "Σ7(0001) twist boundary with one Sr", "site": "in place of one Ru, with the grains slid, 10 neighbours at 2.45–2.89 Å and the next at 3.40", "energy_from_the_grain_eV": -1.878, "k_mesh": [5, 5, 1], "energy_eV": -492473.976531975, "stress_GPa": [[-2.5736, 0.0194, 0.0314], [0.0194, -2.6485, -0.3146], [0.0314, -0.3146, -4.012]], "total_site_moment_bohr_magnetons": 0.0, "start_made_by": "relaxation in the learned potential PET-OMat", "start_angstrom": {"symbols": ["Ru", "Ru", "Ru", "Ru", "Ru", "Ru", "Ru", "Ru", "Ru", "Ru", "Ru", "Ru", "Ru", "Ru", "Ru", "Ru", "Ru", "Ru", "Ru", "Ru", "Ru", "Ru", "Ru", "Ru", "Ru", "Ru", "Ru", "Ru", "Ru", "Ru", "Ru", "Ru", "Ru", "Ru", "Ru", "Ru", "Ru", "Ru", "Ru", "Ru", "Ru", "Ru", "Ru", "Ru", "Ru", "Ru", "Ru", "Ru", "Ru", "Sr", "Ru", "Ru", "Ru", "Ru", "Ru", "Ru", "Ru", "Ru", "Ru", "Ru", "Ru", "Ru", "Ru", "Ru", "Ru", "Ru", "Ru", "Ru", "Ru", "Ru", "Ru", "Ru", "Ru", "Ru", "Ru", "Ru", "Ru", "Ru", "Ru", "Ru", "Ru", "Ru", "Ru", "Ru"], "cell": [[6.75925, 2.341473, 0.0], [1.35185, 7.024419, 0.0], [0.225308, 2.809767, 25.827049]], "positions": [[0.819069, 2.894131, 22.677767], [6.206572, 4.395742, 20.529448], [2.200485, 5.163008, 22.72987], [0.905488, 4.420504, 20.540768], [3.586037, 7.613493, 22.738954], [2.201426, 6.766926, 20.871714], [4.898704, 9.911956, 22.665723], [3.525489, 9.150041, 20.582497], [4.917126, 5.24943, 22.677877], [3.573164, 4.472181, 20.554375], [6.258545, 7.557467, 22.676582], [4.866398, 6.865177, 20.542685], [7.542387, 9.934733, 22.730455], [6.247182, 9.104842, 20.541305], [0.618501, 0.077932, 1.14068], [7.594407, 11.488277, 24.808532], [1.970249, 2.421391, 1.114985], [0.838255, 4.442762, 24.817317], [3.31437, 4.772984, 1.131078], [2.193725, 6.794249, 24.811782], [4.670321, 7.115388, 1.122796], [3.538252, 9.148838, 24.801866], [4.672236, 2.433159, 1.127974], [3.560824, 4.447555, 24.797833], [6.022138, 4.766053, 1.117106], [4.902034, 6.794731, 24.798033], [7.369979, 7.113103, 1.115486], [6.23705, 9.126837, 24.802784], [1.978379, 7.064096, 5.397054], [7.374986, 8.676261, 3.247313], [1.965462, 2.395438, 5.279303], [0.596449, 1.637403, 3.230242], [3.240459, 4.803307, 5.305263], [1.952938, 3.981799, 3.234969], [4.730878, 7.131085, 5.329974], [3.32923, 6.344114, 3.239201], [4.690211, 2.476021, 5.282824], [3.335527, 1.649658, 3.242162], [6.003307, 4.757311, 5.352116], [4.670574, 4.014614, 3.214422], [7.385017, 7.124082, 5.31089], [6.024811, 6.320558, 3.210542], [1.596203, 5.335129, 16.032166], [6.681828, 7.429946, 18.245381], [4.086785, 4.387713, 16.084526], [2.554694, 4.011469, 18.214498], [7.952705, 10.435812, 16.029153], [6.330604, 10.254074, 18.242808], [3.791533, 7.056793, 16.031819], [2.19963, 6.838315, 18.423672], [6.248584, 6.048008, 16.084165], [4.822729, 5.725621, 18.213172], [3.354295, 9.671706, 16.086509], [0.470439, 2.659341, 18.245664], [5.90587, 8.750583, 16.083122], [4.447447, 8.555423, 18.227756], [1.622117, 5.37187, 11.839564], [6.816836, 7.49094, 13.960945], [4.128199, 4.367281, 11.817153], [2.577778, 4.13126, 13.971688], [7.985067, 10.388593, 11.833219], [6.430306, 10.178819, 13.965263], [3.734917, 7.04259, 11.828068], [2.195969, 6.821121, 13.995096], [6.244653, 6.043488, 11.814596], [4.707661, 5.810504, 13.962909], [2.002308, 2.692723, 11.828088], [0.461723, 2.483133, 13.958299], [5.864768, 8.71357, 11.820998], [4.33075, 8.498121, 13.967349], [1.649697, 5.386725, 7.595477], [6.847963, 7.473314, 9.720385], [4.200012, 4.342075, 7.598606], [2.592189, 4.162976, 9.719433], [7.969948, 10.412485, 7.633829], [5.096025, 3.12112, 9.713436], [3.714472, 7.037266, 7.676165], [2.178401, 6.812888, 9.742286], [6.220532, 6.042045, 7.559352], [4.700321, 5.812609, 9.700289], [1.998512, 2.717114, 7.668801], [0.446753, 2.476838, 9.713192], [5.837318, 8.636345, 7.654735], [4.303943, 8.484928, 9.71394]]}, "relaxed_by_dft_angstrom": {"symbols": ["Ru", "Ru", "Ru", "Ru", "Ru", "Ru", "Ru", "Ru", "Ru", "Ru", "Ru", "Ru", "Ru", "Ru", "Ru", "Ru", "Ru", "Ru", "Ru", "Ru", "Ru", "Ru", "Ru", "Ru", "Ru", "Ru", "Ru", "Ru", "Ru", "Ru", "Ru", "Ru", "Ru", "Ru", "Ru", "Ru", "Ru", "Ru", "Ru", "Ru", "Ru", "Ru", "Ru", "Ru", "Ru", "Ru", "Ru", "Ru", "Ru", "Sr", "Ru", "Ru", "Ru", "Ru", "Ru", "Ru", "Ru", "Ru", "Ru", "Ru", "Ru", "Ru", "Ru", "Ru", "Ru", "Ru", "Ru", "Ru", "Ru", "Ru", "Ru", "Ru", "Ru", "Ru", "Ru", "Ru", "Ru", "Ru", "Ru", "Ru", "Ru", "Ru", "Ru", "Ru"], "cell": [[6.75925, 2.341473, 0.0], [1.35185, 7.024419, 0.0], [0.225308, 2.809767, 25.827049]], "positions": [[0.823967, 2.885936, 22.68326], [6.200467, 4.408156, 20.545085], [2.199834, 5.165142, 22.724108], [0.899011, 4.425588, 20.528059], [3.593111, 7.605996, 22.721939], [2.18923, 6.780885, 20.866596], [4.89544, 9.910788, 22.676477], [3.532673, 9.137502, 20.574734], [4.902225, 5.241631, 22.673984], [3.564946, 4.444162, 20.563046], [6.259795, 7.554039, 22.680289], [4.886034, 6.848551, 20.545766], [7.542633, 9.932842, 22.724412], [6.237465, 9.118026, 20.557264], [0.617793, 0.065304, 1.135937], [7.597434, 11.475178, 24.807743], [1.96767, 2.402825, 1.110433], [0.834291, 4.435175, 24.805388], [3.313812, 4.757381, 1.113488], [2.192516, 6.786328, 24.813601], [4.673526, 7.094507, 1.118649], [3.537817, 9.141865, 24.806535], [4.67148, 2.419498, 1.123092], [3.560795, 4.440973, 24.813621], [6.025294, 4.752347, 1.125623], [4.904832, 6.784084, 24.809838], [7.366808, 7.098681, 1.119234], [6.236802, 9.114539, 24.798621], [1.978569, 7.035284, 5.383329], [7.380972, 8.654893, 3.245777], [1.957027, 2.360453, 5.280491], [0.601874, 1.61775, 3.223994], [3.242625, 4.774443, 5.314053], [1.953574, 3.961848, 3.236585], [4.717346, 7.094513, 5.320108], [3.327517, 6.31456, 3.24004], [4.705263, 2.444512, 5.304247], [3.333237, 1.622792, 3.240247], [6.000929, 4.722198, 5.344159], [4.662824, 3.986643, 3.222795], [7.376719, 7.092118, 5.319684], [6.022175, 6.300172, 3.206884], [1.595332, 5.339436, 16.029213], [6.672972, 7.438337, 18.232945], [4.085311, 4.389559, 16.083549], [2.570946, 4.025578, 18.209954], [7.964549, 10.435597, 16.030143], [6.326628, 10.257496, 18.22962], [3.788143, 7.057487, 16.035202], [2.19162, 6.839814, 18.421388], [6.25276, 6.046928, 16.088111], [4.832956, 5.725364, 18.22282], [3.360567, 9.679134, 16.092238], [0.483673, 2.659867, 18.250814], [5.901888, 8.756444, 16.085117], [4.444179, 8.564568, 18.223486], [1.616124, 5.385471, 11.833567], [6.813759, 7.500355, 13.96599], [4.130536, 4.378709, 11.832927], [2.575461, 4.139956, 13.963934], [7.987066, 10.408094, 11.829731], [6.435469, 10.186724, 13.963821], [3.73682, 7.054135, 11.831273], [2.197186, 6.831176, 13.996992], [6.247739, 6.056844, 11.809967], [4.712239, 5.81551, 13.961493], [2.0024, 2.709105, 11.838321], [0.464801, 2.493699, 13.961804], [5.866351, 8.72707, 11.835448], [4.333504, 8.506105, 13.959479], [1.648723, 5.410863, 7.600313], [6.84609, 7.504422, 9.719464], [4.202702, 4.38454, 7.618648], [2.592129, 4.181717, 9.718679], [7.955592, 10.442199, 7.613758], [5.094256, 3.141813, 9.707796], [3.715403, 7.072304, 7.638526], [2.18175, 6.840421, 9.758056], [6.228425, 6.067799, 7.588364], [4.700773, 5.835976, 9.696384], [1.993577, 2.75576, 7.666685], [0.447624, 2.495685, 9.707742], [5.837685, 8.670853, 7.647476], [4.307068, 8.508292, 9.711667]]}}], "run_times": ["r²SCAN lattice constants in the DFT code (2 atoms): 54 s on 16 vCPUs (Intel Xeon).", "r²SCAN equation of state in the DFT code (2 atoms): 19 s on 16 vCPUs (AMD EPYC).", "vibrations with the learned potential PET-OMat (96 atoms): 56 s on 16 vCPUs (AMD EPYC).", "search for sites, and vibrations, with the learned potential PET-OMat, 4 runs (80 to 96 atoms): 108 to 148 s each on 16 vCPUs (AMD EPYC).", "r²SCAN relaxation, 9 runs (80 to 96 atoms): 39 to 528 s each on 16 vCPUs (AMD EPYC, Intel Xeon).", "search for the boundary's structure with the learned potential PET-OMat, 3 runs (80 to 88 atoms): 65 to 67 s each on 16 vCPUs (AMD EPYC)."]}